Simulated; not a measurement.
{"formula": "P", "space_group": "R-3m", "property": "Seebeck coefficient against doping and temperature", "of": {"carriers": "holes"}, "method": {"name": "Boltzmann equation at a constant relaxation time, on HSE06's bands with spin–orbit coupling, as our own script fitted them to its levels and r²SCAN's", "program": "The DFT code and BoltzTraP2 26.3.1", "known_error": "In our tests on five undoped semimetals at 300 K, it had the wrong sign in two, and missed the measured coefficients by 8 to 79 μV/K, while it gave another, Fe₂VAl, a false gap of about 1 eV. In later tests with the DFT code on ScAs and WSi₂, whose bands overlap by over 1 eV, it had the right signs, and missed their small coefficients by up to 7 μV/K. Our only test on a doped crystal whose bands overlap by over 0.1 eV in r²SCAN was Cu₃SbSe₄, which is really a semiconductor, and there it missed measured coefficients by up to 370 μV/K."}, "notes": ["Each mass is that of one parabolic band with as many holes and the same conductivity or Seebeck coefficient. Those are of the holes alone, and count the undoped crystal's own among them.", "The values without an axis are for grains of all orientations side by side.", "While one sign of carrier conducts, the coefficient depends on how the relaxation time changes with energy, and not on its length. The second set of values has scattering in proportion to the density of states, which in doped crystals missed measurements by more, nearly always falling short, and sometimes had the wrong sign. Among undoped semimetals it had the measured sign in CoSi, NbP, NbAs, TaAs and ScAs, but on r²SCAN's bands not in Fe₂VAl.", "Doping only moves the Fermi level in the static crystal's bands, which is crude at 10²¹ per cm³. Phonon drag and polarons are left out, and whether the crystal can be so doped or so heated isn't calculated."], "caution": "Some of these results are doubtful; see the notes after them.", "values": {"seebeck_coefficient_microvolt_per_K": null}, "structure": {"cell": {"a": 3.461, "c": 9.131}, "sites": [["P", "6c", 0, 0, 0.2292]], "relaxed_in": "r²SCAN+rVV10", "starting_structure": "a calculated one from the Materials Project"}, "ground_state": {"method": "r²SCAN+rVV10", "program": "dft", "energy_above_hull_meV_per_atom": 59, "magnetic_order": "none"}, "notes_on_the_results": {"notes": ["The fit to HSE06's levels misses by more than our check allows. The interpolation misses further points by about 23 meV, which is more than our check allows. So the figures are only a guide, and aren't counted as this crystal's values.", "The bands are r²SCAN's, corrected by a fit to HSE06's own levels at 120 k-points. Near the edges the fit misses a point that is left out of it by about 72 meV, on average.", "The bands have an overlap of 0.98 eV, against an overlap of 1.15 eV in r²SCAN with spin–orbit coupling. A narrow gap or an overlap can change much with the method, and these results with it.", "Within 0.3 eV of their top, the valence bands have maxima at a point near k = (0.12, 0, 0.67) (6 valleys). Here k is in the reciprocal axes of the conventional cell. Near the valence band's top the fit misses one of HSE06's own levels by 94 meV, so a valley there may be only the fit's, and the holes' masses and coefficients may be well off. Near the conduction band's bottom the fit misses one of HSE06's own levels by 26 meV. Valleys with a barrier of under 15 meV between them count as one.", "BoltzTraP2 interpolated the bands from 671 k-points that symmetry leaves distinct, and misses further points in and around the overlap by about 23 meV.", "If the real crystal has a gap, even HSE06 may leave it too narrow or closed, since the structure was relaxed without one, which can move the bonds that set it.", "The undoped crystal's own electrons and holes change the coefficient by 10 μV/K or more up to 10²⁰ per cm³ at 300 K, up to 10²⁰ at 600 K and up to 10²¹ at 900 K, and the second set's often at heavier doping and lower temperature too. Those values, of which some even have their sign reversed, hang on the overlap, and on giving electrons and holes the same relaxation time.", "The undoped values hang on the overlap, and the coefficient above all on the assumption that electrons and holes have the same relaxation time. At 300, 600 and 900 K the two sets disagree even in its sign, so the bands alone don't settle it.", "The highest power factor is sought among the dopings of 10¹⁷ to 10²¹ per cm³ that give the coefficient the carriers' own sign, and leave the Fermi level within 0.5 eV of the overlap. At 300, 600 and 900 K it is still rising at one of those limits. At 300, 600 and 900 K its coefficient is under 100 μV/K in size, so the carriers' own conduction of heat would leave a poor thermoelectric.", "The remaining notes are on the crystal's structure and ground state.", "The crystal lies 59 meV per atom above another structure of this formula, in space group P2/c."]}, "run_times": {"this_property": ["r²SCAN single point, 2 runs (2 atoms): 4 s (320 k-points) and 8 s (19×19×19 k-mesh) on 4 vCPUs (AMD EPYC).", "r²SCAN single point with band energies (2 atoms, 11×11×11 k-mesh, bands at 686 k-points): 4 s on 4 vCPUs (AMD EPYC).", "r²SCAN+SOC single point with band energies, 6 runs (2 atoms, 12×12×12 k-mesh): from 5 s (bands at 32 k-points) to 8 s (bands at 62 k-points) on 4 vCPUs (AMD EPYC), summing to 44 s.", "Gaussian-process model of a hybrid's correction to the bands, 5 runs: 1 s each on 4 vCPUs (Intel Xeon), summing to 5 s.", "HSE06+SOC single point with band energies, 4 runs (2 atoms, 6×6×6 k-mesh, light settings): from 48 s (bands at 20 k-points) to 82 s (bands at 28 k-points) on 16 vCPUs (AMD EPYC), summing to 4.1 min.", "BoltzTraP2, band interpolation and Boltzmann transport (2 atoms, 4 bands, 671 irreducible k-points): 16 s on 4 vCPUs (Intel Xeon).", "BoltzTraP2, band interpolation and search for valleys (2 atoms, 4 bands, 671 irreducible k-points): 11 s on 4 vCPUs (Intel Xeon).", "Together these used 71 vCPU-minutes."]}}